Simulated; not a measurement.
{"formula": "La6NiRhIn2", "space_group": "P-1", "property": "relaxed structure and formation energy", "method": {"name": "r²SCAN", "program": "dft", "known_error": "On alloys and other crystals with few anions or none in our tests, it missed measured formation enthalpies by 0.05 eV per atom and volumes by 1.5% on average. Its competing phases and elements may have used any of our builds. Put on one zero, their energies agreed within 0.13 meV per atom in nine of ten, but about one magnetic run in fifty ended in another state."}, "notes": ["DFT took every step of the relaxation. No distortion of lower symmetry was looked for, except any that an order of spins or orbitals brings, so the crystal may be unstable against one.", "The hull is built from a list of measured and predicted phases of these elements, in the same method. Most of those were relaxed by a learned potential and then loosely by DFT, which in a few left the potential's cell as it was.", "In our tests the cohesive energies of 22 transition metals missed by 0.4 eV per atom on average, and a compound carries its elements' errors in proportion.", "The states at the Fermi level are averaged over about 0.1 eV.", "A label such as La1 counts that element's sites, in the structure's order.", "Our list of phases has no other structure of this formula, so none was compared."], "caution": "Some of these results are doubtful; see the notes after them.", "values": {"formation_energy_eV_per_atom": -0.461, "energy_above_hull_meV_per_atom": 74, "cohesive_energy_eV_per_atom": 4.31, "band_gap_eV": 0.0, "states_at_fermi_level_per_eV_per_atom": 0.78, "unenhanced_sommerfeld_coefficient_mJ_per_K2_per_mol_of_atoms": 1.83, "density_g_per_cm3": 6.3, "volume_Å3_per_atom": 32.3, "magnetic_order": "none", "dimensions_of_bonding": 3, "is_polar": false, "nearest_neighbours_Å": {"La–Ni": 2.65, "La–Rh": 2.79, "La–In": 3.33}, "neighbours": {"La1": "1 Ni at 2.70 Å, 1 Rh at 2.81 Å (Ni–La–Rh 157°), 3 In (1 at 3.36, 1 at 3.69 and 1 at 4.09 Å) and 8 La at 3.71 to 4.09 Å", "La2": "1 Rh at 2.79 Å, 1 Ni at 2.92 Å (Rh–La–Ni 156°), 3 In (1 at 3.33, 1 at 3.82 and 1 at 3.85 Å) and 8 La at 3.83 to 4.09 Å", "La3": "1 Ni at 2.65 Å, 1 Rh at 2.82 Å (Ni–La–Rh 157°), 3 In (1 at 3.36, 1 at 3.73 and 1 at 3.90 Å) and 8 La at 3.71 to 4.08 Å", "Ni": "6 La (2 at 2.65, 2 at 2.70 and 2 at 2.92 Å) [octahedron, uneven bonds, angles 87 to 93°]", "Rh": "6 La (2 at 2.79, 2 at 2.81 and 2 at 2.82 Å) [octahedron, angles 86 to 94°]", "In": "9 La at 3.33 to 4.09 Å"}, "lowest_mixture_of_other_formulas": [{"formula": "La8RhIn3", "space_group": "P6_3mc", "share_of_atoms": 0.525, "formation_energy_eV_per_atom": -0.547, "structure_is_by_analogy": true}, {"formula": "La2Ni2In", "space_group": "Cmmm", "share_of_atoms": 0.25, "formation_energy_eV_per_atom": -0.452, "structure_is_by_analogy": true}, {"formula": "La15Rh5In2", "space_group": "R3m", "share_of_atoms": 0.183, "formation_energy_eV_per_atom": -0.576, "structure_is_by_analogy": true}, {"formula": "La12Rh7In", "space_group": "I4/mcm", "share_of_atoms": 0.042, "formation_energy_eV_per_atom": -0.692, "structure_is_by_analogy": true}], "energy_above_that_mixture_meV_per_atom": 74}, "structure": {"cell": {"a": 7.538, "b": 7.685, "c": 7.7, "alpha": 120.98, "beta": 117.1, "gamma": 90.39}, "sites": [["La", "2i", 0.1781, 0.6858, 0.9205], ["La", "2i", 0.2564, 0.1777, 0.5091], ["La", "2i", 0.3087, 0.2521, 0.0768], ["Ni", "1a", 0, 0, 0], ["Rh", "1e", 0.5, 0.5, 0], ["In", "2i", 0.2545, 0.7451, 0.5112]], "relaxed_in": "r²SCAN", "before_relaxation": {"source": "a calculated one from the Alexandria database", "space_group": "P-1", "cell": {"a": 7.575, "b": 7.667, "c": 7.731, "alpha": 119.07, "beta": 118.74, "gamma": 90.14}, "sites": [["La", "2i", 0.1675, 0.6738, 0.9594], ["La", "2i", 0.2626, 0.2195, 0.4997], ["La", "2i", 0.3152, 0.1944, 0.015], ["Ni", "1a", 0, 0, 0], ["Rh", "1e", 0.5, 0.5, 0], ["In", "2i", 0.2487, 0.7571, 0.5024]]}}, "notes_on_the_results": {"notes": ["The crystal's relaxation moved far from the starting structure.", "The formation energy is relative to double hcp La, ferromagnetic fcc Ni, fcc Rh and tetragonal In.", "No lower state came from starting with parallel or opposed spins."]}, "run_times": {"relaxation_and_ground_state": ["The learned potential PET-OMat, first guess at the structure, which DFT may not use (10 atoms): 10 s on 4 vCPUs (AMD EPYC).", "r²SCAN single point, 2 runs (10 atoms, 3×3×3 k-mesh, spin-polarised): 61 to 69 s each on 4 vCPUs (Intel Xeon).", "r²SCAN single point, 22 runs (10 atoms): from 7 s (120 k-points, light settings) to 51 s (7×7×7 k-mesh) on 16 vCPUs, summing to 8.0 min.", "r²SCAN relaxation, 3 runs (10 atoms): from 18 s (5×5×5 k-mesh, 5 steps) to 34 s (5×5×5 k-mesh, 8 steps) on 16 vCPUs, summing to 81 s.", "r²SCAN single point with band energies (10 atoms, 150 k-points, bands at 421 k-points): 50 s on 16 vCPUs (Intel Xeon).", "Together these used 2.9 vCPU-hours."]}}